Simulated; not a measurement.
{"material": "amorphous SiO₂/largely crystalline HfO₂ with an oxide layer of 50% Ca and 50% Dy", "family": "dipole layers between amorphous silica and largely crystalline hafnia", "design": {"dopant": "Ca", "codopant": "Dy", "share": 50}, "added_cations_1e14_per_cm2": {"Ca": 3.63, "Dy": 3.63}, "method": "Learned potentials made this structure. NEP89 quenched the two films, and PET-MAD relaxed them, and then, with every mass set to 25 u, melted the middle of the stack at 5000 K, held it at 3200 K for 4.5 ps, cooled it to 1400 K in 9 ps and then to 100 K, and relaxed it. r²SCAN in our DFT code at 500 eV (PAW, Γ point, dipole correction) then relaxed it for up to 12 steps, towards 0.12 eV/Å. Atoms tagged 0 stayed where the potentials put them, and those tagged 2 moved as one body. The undoped stacks' and crystalline oxides' values were calculated beforehand in our DFT code, with the same PAW files. A threshold shift is the vacuum step of a blank, which is the same stack with a layer of HfO₂, less this stack's. The learned potential is poor for open 4f shells, so it melted Y in place of Dy, and only the DFT relaxation tells the two apart. There Dy is trivalent, with its 4f electrons held in the core, so their levels are left out of the gap.", "check_against_measurements": "This method missed its check: for six elements, differences between mean shifts were 0.32 V off, where 0.25 was allowed and predicting no change gives 0.44. That supports a large change's direction, and not its size. The other quantities are unchecked. No measured shift was compared for Ca. Measured with Dy alone, in other stacks: about −0.25 V from a 1 nm cap, of which an unknown share reached the interface (Van Elshocht et al., Journal of Vacuum Science and Technology B 27, 209, 2009).", "limits": "There is no silicon channel, gate metal or fixed charge, and the layer was put at the interface by hand. The potentials have no explicit long-range electrostatics. PET-MAD's energies favour large dipoles more than r²SCAN's do, so it probably exaggerates differences between layers. The slab's free faces can set its gap. The melt's height is fixed by an assumed volume for each oxide, which the added thickness mostly repeats.", "note": "This is one small glass. Its step scatters from glass to glass by 0.6 to 1.2 V, depending on the layer, so only the mean of many is a prediction. A state's shares are as our DFT code divides it among the atoms, and another division would give other shares.", "caution": "Some of these results are doubtful; see the notes after them.", "zero_of_the_shifts": "The blank only adds HfO₂ to HfO₂, which should shift nothing, yet its vacuum step lies 0.26 ± 0.05 V from that of the stack with no layer, for an unknown cause. So the zero of these shifts is unsure by about that much, and those from the blank were mostly more negative than the measured ones.", "threshold_shift_of_all_cells_V": {"mean": -0.68, "standard_error": 0.082, "cells": 128, "mean_from_the_stack_with_no_layer": -0.415}, "r2SCAN": {"vacuum_step_hafnia_less_silica_eV": -0.135, "slab_gap_eV": 4.068, "highest_filled_state_shares": {"Si": 0.0, "O": 0.94, "Hf": 0.01, "Ca": 0.01, "Dy": 0.03}, "lowest_empty_state_shares": {"Si": 0.11, "O": 0.56, "Hf": 0.01, "Ca": 0.02, "Dy": 0.3}, "threshold_shift_V": -1.782, "largest_force_left_eV_per_angstrom": 0.535, "dopants": {"Ca": {"effective_coordination_number": 4.28, "oxygen_bond_angstrom": 2.317, "share_of_its_oxygens_on_Si": 0.56, "share_of_its_oxygens_on_Hf": 0.31}, "Dy": {"effective_coordination_number": 4.83, "oxygen_bond_angstrom": 2.266, "share_of_its_oxygens_on_Si": 0.55, "share_of_its_oxygens_on_Hf": 0.4}}, "Si_O_Si_bridges": 42, "oxygens_on_one_Si": 12, "O_O_bonds": 0}, "structure_from_the_learned_potentials": {"cell_angstrom": [10.5, 10.5, 29.0], "elements": "Si Si O O Si O Si O O O O O Si O O O Si O O O O Si O O Si O O O O O Si O O O O O O Si O O Si O O O Si O O O O O O Si O Si O O O Si O Si Si O Si Si Si Si Si O Si O Si O O O O Hf O Hf O O Hf O O Hf Hf Hf O Hf Hf O Hf O O O O O O O O Hf Hf O O O Hf Hf O Hf O O O O O Hf O O Hf Hf O O O Hf O O O O O Hf O O O Hf Hf O O O O Hf Hf Hf O O O O O O Ca Dy Dy Dy O Dy O O O O O Ca Ca O Ca O", "tags": "111011001010100101001111001110011000111011100111001000000111101000000110222122221111121121111222212122212212221121122211112111211122212211212121111111111111111111", "positions_angstrom": [[10.217, 8.185, 11.473], [7.67, 3.156, 12.452], [9.795, 7.647, 9.965], [8.092, 8.083, 7.807], [0.327, 3.204, 9.05], [7.206, 9.85, 11.902], [3.524, 4.917, 7.833], [3.116, 3.634, 6.888], [2.589, 0.261, 10.68], [4.098, 6.416, 5.341], [4.355, 3.678, 11.747], [0.769, 2.7, 5.912], [1.515, 0.086, 11.877], [2.774, 8.664, 6.311], [2.64, 6.227, 7.474], [7.411, 1.152, 9.848], [5.498, 5.743, 5.973], [0.718, 4.744, 9.298], [1.29, 6.825, 5.385], [4.812, 10.078, 5.905], [3.49, 8.234, 10.208], [4.75, 3.779, 10.236], [7.278, 6.807, 11.014], [5.161, 10.323, 10.611], [6.309, 0.128, 6.099], [5.06, 5.32, 7.48], [4.34, 8.992, 14.209], [1.907, 7.962, 14.929], [3.43, 4.614, 9.416], [6.863, 2.955, 7.542], [2.055, 2.389, 6.868], [5.237, 2.422, 9.374], [2.169, 9.792, 13.098], [10.346, 6.828, 7.726], [1.585, 2.335, 8.426], [8.13, 5.674, 8.82], [1.001, 1.487, 12.474], [7.93, 9.212, 13.214], [6.584, 1.909, 12.147], [6.619, 6.899, 5.917], [0.052, 2.736, 12.029], [10.355, 2.541, 10.428], [4.993, 6.558, 13.512], [3.594, 10.123, 8.34], [2.75, 7.057, 6.08], [7.924, 4.128, 11.156], [5.837, 4.939, 9.928], [9.124, 8.221, 12.653], [6.418, 1.572, 5.34], [9.166, 7.465, 5.485], [8.558, 10.182, 14.283], [3.431, 10.082, 6.734], [10.021, 4.987, 5.975], [7.791, 7.989, 6.2], [2.642, 0.963, 6.37], [6.151, 4.342, 5.366], [6.517, 0.387, 7.684], [2.757, 9.309, 14.522], [0.3, 9.677, 11.264], [3.696, 9.835, 9.944], [6.536, 0.627, 11.133], [9.66, 3.036, 7.895], [7.334, 5.407, 10.287], [9.029, 7.041, 8.646], [10.364, 6.546, 6.115], [6.956, 3.012, 5.909], [6.589, 1.735, 8.57], [8.534, 3.008, 5.513], [9.867, 3.431, 6.32], [0.535, 4.143, 12.567], [5.38, 7.758, 14.505], [7.341, 9.453, 5.647], [6.005, 7.37, 23.654], [8.398, 9.119, 21.647], [3.198, 0.369, 23.602], [5.62, 3.799, 18.019], [5.676, 2.12, 21.843], [9.814, 0.366, 22.132], [6.005, 0.37, 23.654], [3.148, 9.121, 21.645], [0.299, 3.949, 18.092], [2.681, 10.458, 15.646], [9.496, 3.452, 16.577], [2.892, 2.191, 19.474], [1.482, 0.309, 17.185], [7.149, 9.119, 23.232], [9.568, 7.391, 20.084], [8.135, 2.024, 19.58], [4.563, 7.37, 22.127], [1.574, 5.699, 17.786], [2.935, 9.064, 19.517], [7.067, 7.412, 19.728], [9.647, 6.343, 15.102], [5.676, 5.619, 21.842], [3.147, 2.121, 21.645], [0.756, 0.366, 23.658], [3.147, 5.623, 21.645], [6.944, 0.342, 19.936], [8.446, 3.871, 23.606], [8.098, 5.652, 19.501], [1.901, 5.617, 23.232], [6.005, 3.871, 23.656], [0.426, 9.118, 21.844], [6.917, 1.936, 17.923], [7.15, 5.619, 23.232], [1.901, 2.117, 23.232], [9.419, 8.603, 17.86], [7.15, 2.119, 23.233], [0.755, 3.868, 23.66], [3.196, 3.87, 23.6], [4.289, 5.649, 17.982], [4.376, 7.364, 19.934], [8.397, 2.121, 21.648], [5.67, 7.476, 18.229], [1.819, 7.313, 19.888], [3.197, 7.37, 23.603], [9.813, 7.367, 22.132], [4.564, 3.871, 22.128], [4.321, 9.173, 18.064], [1.649, 8.739, 17.764], [10.323, 0.282, 16.295], [2.985, 5.568, 19.559], [0.425, 5.618, 21.846], [1.937, 0.341, 19.264], [4.295, 3.891, 19.96], [7.044, 3.89, 19.58], [0.425, 2.118, 21.847], [8.276, 9.17, 19.454], [5.259, 7.343, 16.064], [1.521, 2.316, 17.723], [0.757, 7.367, 23.657], [1.902, 9.116, 23.231], [9.813, 3.867, 22.133], [9.555, 5.689, 18.101], [8.446, 7.37, 23.607], [8.446, 0.368, 23.605], [6.806, 9.234, 17.947], [0.322, 7.314, 18.496], [4.565, 0.371, 22.129], [5.595, 0.366, 18.466], [5.676, 9.12, 21.842], [9.448, 0.422, 19.883], [8.397, 5.622, 21.647], [1.77, 3.927, 19.67], [9.6, 3.607, 19.742], [9.099, 2.368, 12.741], [5.439, 7.744, 11.548], [0.84, 5.87, 13.817], [8.066, 4.989, 15.873], [3.058, 6.475, 16.247], [7.308, 3.912, 13.817], [1.72, 6.458, 9.864], [4.296, 0.378, 20.044], [4.339, 2.087, 18.048], [6.845, 8.265, 13.977], [6.919, 5.776, 17.796], [0.888, 7.102, 11.824], [4.797, 4.328, 13.908], [9.112, 1.671, 15.131], [5.898, 4.043, 16.116], [9.733, 8.687, 15.614], [2.637, 5.121, 14.782]]}, "structure_after_r2SCAN": {"cell_angstrom": [10.5, 10.5, 29.0], "elements": "Si Si O O Si O Si O O O O O Si O O O Si O O O O Si O O Si O O O O O Si O O O O O O Si O O Si O O O Si O O O O O O Si O Si O O O Si O Si Si O Si Si Si Si Si O Si O Si O O O O Hf O Hf O O Hf O O Hf Hf Hf O Hf Hf O Hf O O O O O O O O Hf Hf O O O Hf Hf O Hf O O O O O Hf O O Hf Hf O O O Hf O O O O O Hf O O O Hf Hf O O O O Hf Hf Hf O O O O O O Ca Dy Dy Dy O Dy O O O O O Ca Ca O Ca O", "tags": "111011001010100101001111001110011000111011100111001000000111101000000110222122221111121121111222212122212212221121122211112111211122212211212121111111111111111111", "positions_angstrom": [[10.166, 8.047, 11.52], [7.647, 2.957, 12.31], [9.793, 7.623, 9.955], [8.092, 8.083, 7.807], [0.312, 3.144, 9.076], [7.345, 9.731, 11.665], [3.524, 4.917, 7.833], [3.116, 3.634, 6.888], [2.547, 0.113, 10.632], [4.098, 6.416, 5.341], [4.286, 3.512, 11.682], [0.769, 2.7, 5.912], [1.535, -0.099, 11.87], [2.774, 8.664, 6.311], [2.64, 6.227, 7.474], [7.407, 1.127, 9.82], [5.498, 5.743, 5.973], [0.675, 4.689, 9.344], [1.29, 6.825, 5.385], [4.812, 10.078, 5.905], [3.476, 8.119, 10.092], [4.721, 3.748, 10.209], [7.465, 6.58, 11.12], [5.148, 10.246, 10.547], [6.309, 0.128, 6.099], [5.06, 5.32, 7.48], [4.17, 8.505, 14.5], [1.704, 7.582, 14.68], [3.433, 4.618, 9.409], [6.863, 2.955, 7.542], [2.055, 2.389, 6.868], [5.237, 2.443, 9.316], [2.323, 9.534, 12.964], [10.346, 6.828, 7.726], [1.585, 2.335, 8.426], [8.13, 5.674, 8.82], [1.005, 1.281, 12.484], [7.709, 8.95, 13.032], [6.505, 1.741, 12.109], [6.619, 6.899, 5.917], [0.008, 2.483, 12.011], [10.38, 2.346, 10.388], [4.68, 6.224, 13.187], [3.594, 10.123, 8.34], [2.75, 7.057, 6.08], [7.901, 3.837, 10.928], [5.802, 4.989, 10.034], [9.083, 8.082, 12.713], [6.418, 1.572, 5.34], [9.166, 7.465, 5.485], [8.004, 9.779, 14.318], [3.431, 10.082, 6.734], [10.021, 4.987, 5.975], [7.791, 7.989, 6.2], [2.642, 0.963, 6.37], [6.151, 4.342, 5.366], [6.517, 0.387, 7.684], [2.586, 8.932, 14.443], [0.271, 9.525, 11.327], [3.698, 9.731, 9.918], [6.533, 0.495, 11.056], [9.66, 3.036, 7.895], [7.409, 5.254, 10.276], [9.029, 7.041, 8.646], [10.364, 6.546, 6.115], [6.956, 3.012, 5.909], [6.589, 1.735, 8.57], [8.534, 3.008, 5.513], [9.867, 3.431, 6.32], [0.458, 3.91, 12.502], [5.24, 7.29, 14.238], [7.341, 9.453, 5.647], [6.08, 6.636, 23.322], [8.473, 8.385, 21.315], [3.273, -0.365, 23.27], [5.656, 3.154, 17.709], [5.751, 1.386, 21.511], [9.89, -0.368, 21.8], [6.08, -0.364, 23.322], [3.223, 8.386, 21.313], [0.362, 3.297, 17.782], [2.327, 10.049, 15.561], [9.503, 2.886, 16.318], [2.951, 1.466, 19.145], [1.111, -0.39, 17.107], [7.224, 8.385, 22.9], [9.616, 6.655, 19.77], [8.222, 1.278, 19.248], [4.638, 6.635, 21.796], [1.636, 5.031, 17.492], [3.019, 8.358, 19.191], [7.139, 6.68, 19.421], [9.606, 5.968, 14.993], [5.751, 4.885, 21.51], [3.222, 1.386, 21.313], [0.831, -0.368, 23.326], [3.222, 4.888, 21.313], [7.002, -0.378, 19.61], [8.521, 3.136, 23.274], [8.174, 4.905, 19.207], [1.976, 4.882, 22.9], [6.08, 3.136, 23.324], [0.501, 8.384, 21.512], [7.104, 1.066, 17.526], [7.225, 4.884, 22.901], [1.976, 1.383, 22.9], [9.586, 8.023, 17.648], [7.225, 1.384, 22.901], [0.83, 3.133, 23.328], [3.271, 3.135, 23.269], [4.345, 4.953, 17.607], [4.448, 6.628, 19.6], [8.472, 1.386, 21.316], [5.764, 6.741, 17.931], [1.885, 6.606, 19.592], [3.272, 6.636, 23.272], [9.888, 6.633, 21.801], [4.639, 3.136, 21.796], [4.404, 8.397, 17.698], [1.762, 8.008, 17.466], [9.927, -0.215, 16.248], [3.049, 4.856, 19.233], [0.5, 4.883, 21.514], [1.959, -0.388, 19.057], [4.353, 3.189, 19.625], [7.103, 3.115, 19.205], [0.5, 1.384, 21.516], [8.332, 8.451, 19.169], [5.455, 6.596, 15.699], [1.485, 1.581, 17.515], [0.832, 6.633, 23.325], [1.977, 8.382, 22.9], [9.888, 3.133, 21.801], [9.599, 5.028, 17.802], [8.521, 6.636, 23.275], [8.522, -0.366, 23.273], [6.918, 8.486, 17.607], [0.39, 6.616, 18.209], [4.64, -0.363, 21.798], [5.668, -0.381, 18.115], [5.75, 8.386, 21.51], [9.542, -0.293, 19.548], [8.472, 4.887, 21.316], [1.842, 3.225, 19.352], [9.65, 2.93, 19.432], [9.02, 2.116, 12.613], [5.359, 7.134, 11.263], [0.831, 5.609, 13.723], [8.139, 4.482, 15.623], [3.043, 6.255, 16.102], [7.262, 3.881, 13.549], [1.61, 6.474, 9.791], [4.366, -0.386, 19.686], [4.454, 1.379, 17.753], [6.508, 7.928, 13.413], [6.963, 5.042, 17.518], [0.817, 6.931, 11.791], [4.71, 3.977, 13.83], [8.332, 1.111, 15.506], [6.103, 3.167, 15.835], [9.316, 8.233, 15.437], [2.61, 4.84, 14.709]]}, "notes_on_the_results": {"known_limit": "Where our DFT code holds a lanthanide's 4f shell in the core, it uses pslibrary's PAW files with an added f projector. That projector was set by agreement with VASP, so a repeat in VASP isn't wholly independent. "}, "run_times": ["melt and quench of 2 cells with the learned potential PET-MAD, 64 runs (162 atoms): 2,986 to 5,353 s each on 4 vCPUs (AMD EPYC, Intel Xeon).", "r²SCAN relaxation in our DFT code, 128 runs (162 atoms): 137 to 1,012 s each on 16 vCPUs (AMD EPYC, Intel Xeon).", "HSE06 single point in our DFT code, 4 runs (162 atoms): 480 to 729 s each on 16 vCPUs (AMD EPYC)."]}